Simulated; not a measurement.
{"formula": "Ca4Ir8P7", "space_group": "P2_1/m", "property": "orbital make-up of the electronic states", "method": {"name": "r²SCAN, with Löwdin's projections of the states", "program": "our DFT code", "known_error": "In our tests on 61 crystals, our DFT code and VASP agreed within 0.05 eV on a centre and 1 point on a share nine times in ten, but another choice of orbitals often changes a share by 10 to 60% of itself, and typically moves a centre by 0.1 eV, or by 0.3 for an early metal's d and 0.7 for a metal's p."}, "notes": ["Our DFT code projects the states on free atoms' orbitals, made orthogonal by Löwdin's method, and our own script averages over energy, so counts and shares are approximate.", "A shell's centre is the mean energy of the middle 80% of its filled states, over all its element's atoms, and its marks are the means around their 10% and 90% points. Its count includes its share of the bonds, so a formally empty shell has one too.", "Energies are from the Fermi level, and states are counted down to −12 eV, or −17 for P 3p. A shell may have gaps between its marks, so its centre is a mean and needn't be a level. Weight in a distant band can pull a mark far out, and the centre too.", "Densities of states are of both spins, and are converged to about 5%, except beside narrow peaks and in dips. Those at the Fermi level are averaged over about 0.1 eV, so beside a steep edge they take in its tail.", "The rest of the states lies in shells that aren't named, such as most elements' outer s, or in no orbital, as between the atoms. Most metals' empty p shells aren't projected on, so their neighbours' counts and shares take in part of that weight.", "The empty d shell of Ca is projected on for the shares, and not for the counts.", "The d shell of Ca is wide enough to take in part of the neighbours' states, so its weight at the Fermi level can be too high.", "These states are calculated without spin–orbit coupling, which would split Ir 5d."], "values": {"filled_shells": {"Ir 5d": {"electrons_per_atom": 8.0, "centre_eV": -3.6, "lower_mark_eV": -6.4, "upper_mark_eV": -1.3}, "P 3p": {"electrons_per_atom": 3.7, "centre_eV": -5.21, "lower_mark_eV": -7.4, "upper_mark_eV": -1.3}}, "states_at_the_fermi_level_per_eV_per_atom": 0.4, "mean_states_per_eV_per_atom_in_ranges_from_the_fermi_level": {"−1.5 to 0 eV": 0.43, "−0.3 to 0 eV": 0.39, "0 to 0.3 eV": 0.32, "0 to 1.5 eV": 0.38}, "shares_at_the_fermi_level_percent": {"Ir 5d": 45, "P 3p": 25, "Ca 3d": 16, "the rest": 14}, "states_at_the_fermi_level_per_eV_per_atom_of_its_element": {"Ca 3d": 0.31, "Ir 5d": 0.43, "P 3p": 0.27}}, "structure": {"cell": {"a": 12.552, "b": 3.948, "c": 13.075, "beta": 98.96}, "sites": [["Ca", "2e", 0.0146, 0.25, 0.2086], ["Ca", "2e", 0.6032, 0.25, 0.7083], ["Ca", "2e", 0.7141, 0.25, 0.0653], ["Ca", "2e", 0.7835, 0.25, 0.394], ["Ir", "2e", 0.0539, 0.25, 0.4516], ["Ir", "2e", 0.1628, 0.25, 0.7731], ["Ir", "2e", 0.2291, 0.25, 0.1045], ["Ir", "2e", 0.417, 0.25, 0.501], ["Ir", "2e", 0.4859, 0.25, 0.9249], ["Ir", "2e", 0.562, 0.25, 0.2264], ["Ir", "2e", 0.8389, 0.25, 0.6418], ["Ir", "2e", 0.9231, 0.25, 0.9726], ["P", "2e", 0.0284, 0.25, 0.6282], ["P", "2e", 0.1105, 0.25, 0.938], ["P", "2e", 0.2416, 0.25, 0.4206], ["P", "2e", 0.3444, 0.25, 0.7813], ["P", "2e", 0.4091, 0.25, 0.088], ["P", "2e", 0.5562, 0.25, 0.4007], ["P", "2e", 0.8098, 0.25, 0.8118]], "relaxed_in": "r²SCAN", "starting_structure": "a measured one from the Crystallography Open Database"}, "ground_state": {"method": "r²SCAN", "program": "our DFT code", "energy_above_hull_meV_per_atom": 0, "magnetic_order": "none"}, "notes_on_the_results": {"notes": ["Within 1.5 eV of the Fermi level the density of states, per eV and atom and averaged over about 0.1 eV, is highest (0.57) at +1.25 eV. Within 1.5 eV of the Fermi level it is lowest (0.22) at +0.70 eV."]}, "run_times": {"this_property": ["Our DFT code, r²SCAN single point with density of states, 2 runs (38 atoms, 81 k-points, 510-point k-mesh for the density of states): 4.2 to 5.0 min each on 16 vCPUs (AMD EPYC).", "Of these, the runs added for the analysis of the shells (methods run: r²SCAN) used 67 vCPU-minutes.", "Of these, the runs added for the analysis of the Fermi level (methods run: r²SCAN) used 79 vCPU-minutes.", "A calculation may also rest on runs that weren't added for it."]}}